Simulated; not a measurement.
{"formula": "C8H9BO5", "space_group": "P-1", "property": "Bader charges", "method": {"name": "r²SCAN+rVV10, with Bader's analysis of the density", "program": "our DFT code", "known_error": "In our tests on over 100 crystals, our DFT code's and VASP's mean charges of an element differed by 0.01 e in the median, and by about 0.3 e at most, in perchlorates, where our DFT code's match a calculation with all the electrons."}, "notes": ["Sites are numbered by element in the order of the structure's list, and are given only where an element's atoms differ by 0.05 e or more.", "A Bader charge is not an oxidation state: in a salt it's usually smaller, and in an alloy it also counts how the atoms share the space.", "Our own script averages the atoms' charges, and gives any maximum of the density on a bond between two like atoms of a non-metal or metalloid to those atoms.", "The remaining notes are on the crystal's structure and ground state.", "In a crystal of molecules, the gap in r²SCAN+rVV10 was typically 35 to 45% narrower than by G₀W₀ in our tests."], "structure": {"cell": {"a": 4.736, "b": 7.699, "c": 11.956, "alpha": 78.89, "beta": 77.89, "gamma": 76.73}, "sites": [["C", "2i", 0.0698, 0.1325, 0.3411], ["C", "2i", 0.0916, 0.9967, 0.8007], ["C", "2i", 0.1045, 0.8514, 0.743], ["C", "2i", 0.0991, 0.84, 0.2287], ["C", "2i", 0.1652, 0.5731, 0.8655], ["C", "2i", 0.2582, 0.9672, 0.3669], ["C", "2i", 0.268, 0.9937, 0.8897], ["C", "2i", 0.2725, 0.8216, 0.3116], ["H", "2i", 0.0429, 0.4503, 0.1489], ["H", "2i", 0.1056, 0.7284, 0.1847], ["H", "2i", 0.1271, 0.6344, 0.9437], ["H", "2i", 0.2421, 0.3822, 0.5118], ["H", "2i", 0.3149, 0.5836, 0.6325], ["H", "2i", 0.323, 0.4459, 0.8734], ["H", "2i", 0.3955, 0.9521, 0.4315], ["H", "2i", 0.4198, 0.6948, 0.3332], ["H", "2i", 0.4272, 0.1364, 0.0271], ["B", "2i", 0.0591, 0.2913, 0.4078], ["O", "2i", 0.1735, 0.5635, 0.5902], ["O", "2i", 0.2334, 0.1275, 0.9382], ["O", "2i", 0.2797, 0.2844, 0.4655], ["O", "2i", 0.2902, 0.6883, 0.7674], ["O", "2i", 0.4599, 0.846, 0.9139]], "relaxed_in": "r²SCAN+rVV10", "starting_structure": "a measured one from the Crystallography Open Database"}, "values": {"mean_charges_e": {"C": 0.24, "H": 0.26, "B": 2.3, "O": -1.31}, "charges_of_unlike_sites_e": {"C1": -0.61, "C2": 0.0, "C3": 0.53, "C4": -0.03, "C5": 0.44, "C6": -0.04, "C7": 1.66, "C8": -0.02, "H1": 0.03, "H2": 0.08, "H3": 0.06, "H4": 0.64, "H5": 0.63, "H6": 0.06, "H7": 0.1, "H8": 0.05, "H9": 0.66, "O1": -1.43, "O2": -1.26, "O3": -1.45, "O4": -1.16, "O5": -1.23}, "mean_basin_volumes_Å3": {"C": 9.5, "H": 5.0, "B": 2.1, "O": 15.9}}, "ground_state": {"method": "r²SCAN+rVV10", "program": "our DFT code", "energy_above_hull_meV_per_atom": 217, "magnetic_order": "none"}, "run_times": {"this_property": ["Our DFT code, r²SCAN+rVV10 single point with Bader charges (46 atoms, 112 k-points): 33 s on 16 vCPUs (AMD EPYC)."]}}